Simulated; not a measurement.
{"material": "Fm-3m NiSi₂(111) on P6₃/mmc Lu(10-11)", "family": "joints between two conductors", "design": {"substrate": "Lu", "film": "NiSi2", "fit": 1}, "method": "One abrupt interface between two stoichiometric slabs in vacuum, at 0 K, with the film strained to the substrate. Indices are on the axes of each space group's standard setting. Each crystal was relaxed beforehand in r²SCAN+rVV10 in VASP. The learned potential PET-MAD ranked its faces and endings, and with D3 chose the arrangement, and but for magnetic metals and some other magnets set the film's thinning and inner displacements and each slab's far face, which DFT holds as they are. r²SCAN+rVV10 in our DFT code (PAW, 480 eV, dipole correction) relaxed up to 6 Å on each side of the interface, and the same atoms of each slab alone, for up to three pairs of endings. The values are those of the pair with the highest work of separation less the cost of its two cuts, which is the potential's less what the bare slabs gain in DFT.", "check_against_measurements": {"summary": "The works were compared with published values for 30 pairs. The 6 pairs of solid elements, whose values rest on estimated surface energies, were 0.27 J/m² off (root mean square), but the 24 of a metal on a carbide, nitride or boride, mostly measured as liquid drops and then raised by 28% (the median by which the solid metals' calculated surface energies exceed their liquids' measured surface tensions), were 1.3 J/m² too high on average, and their differences hardly beat predicting none (1.15 against 1.26 J/m²). The work functions of 41 faces, nearly all of elements, were 0.31 eV off, and 0.11 eV too low on average. Works between other compounds, and the distance, are unchecked. About a fifth of the library was added after this comparison: most of its magnets, ordered alloys and semimetals, every crystal of over 24 atoms, and those with Pr, Nd or a noble gas.", "properties": {"work of separation": {"bar": "missed, with an error in a change of 1.18 J/m², against a bar of 0.45 and 1.44 for predicting no change", "least_change_taken_as_resolved": "1.45 J/m²"}, "contact potential": {"bar": "missed, with an error in a change of 0.41 eV, against a bar of 0.30 and 0.82 for predicting no change", "least_change_taken_as_resolved": "0.45 eV"}}}, "known_limit": "Where our DFT code holds a lanthanide's 4f shell in the core, it uses pslibrary's PAW files with an added f projector. That projector was set by agreement with VASP, so a repeat in VASP isn't wholly independent.", "warnings": ["The 4f electrons of Lu are held in the core, as for a trivalent atom, by pslibrary's PAW files with an added f projector that was set by agreement with VASP.", "Nothing tests how far the two crystals would react in time, or whether this interface could be grown. Other faces, endings or oxygen contents can give very different values."], "substrate": {"formula": "Lu", "space_group": "P6_3/mmc", "lattice_lengths_A": [3.5, 3.5, 5.46], "face": "(10-11)", "cells_in_the_ending": 1, "outer_planes_before_relaxing": "Lu, Lu at 0.4 Å, Lu at 2.7 Å", "bare_work_function_eV": 3.41}, "film": {"formula": "NiSi2", "space_group": "Fm-3m", "lattice_lengths_A": [5.375, 5.375, 5.375], "face": "(111)", "cells_in_the_ending": 1, "outer_planes_before_relaxing": "Si, Ni at 0.8 Å, Si at 1.6 Å", "on_the_relaxed_bare_face": "each element's outermost atom lies at a depth of 0.0 Å for Si and 0.7 Å for Ni", "note": "The lattice lengths are the unstrained crystal's, and the bare levels the strained film's.", "bare_work_function_eV": 4.67}, "fit": "7 cells of NiSi₂(111) on 4 of Lu(10-11), with [1-21] along [2-1-1-3], in 87.4 Å² and 124 atoms; the film is strained by +2.4% and −2.5% in the plane and +0.2% along its normal", "values": {"work_of_separation_J_per_m2": 3.44, "shortest_distance_across_A": 2.62, "contact_potential_eV": 1.26}, "standard_errors": {}, "definitions": {"work_of_separation_J_per_m2": "The energy to part the interface into two relaxed slabs, with the film still strained.", "shortest_distance_across_A": "The shortest distance between an atom of the substrate and one of the film.", "contact_potential_eV": "The film's work function less the substrate's, on the bare faces that join."}, "search": ["the learned potential PET-MAD, with D3's dispersion, relaxed 32 placings, and has a work of separation of 3.59 J/m² for this one", "Lu ends, before relaxing and in one cell of its face, in Lu, Lu at 0.4 Å, Lu at 2.7 Å", "NiSi₂ ends, before relaxing and in one cell of its face, in Si, Ni at 0.8 Å, Si at 1.6 Å"], "other_endings": [], "bonding": "shortest distance across 2.62 Å (Si–Lu, the film's atom first); contacts within 1.17 times their covalent radii and 0.7 Å of both atoms' shortest: Si–Lu 28.6 per nm² at 2.62–3.38 Å, Ni–Lu 14.9 per nm² at 3.02–3.35 Å", "structure": {"cell_A": [[1.75, 6.245, 0.0], [-12.249, 6.245, 0.0], [0.0, 0.0, 38.4]], "symbols": "Lu Lu Lu Lu Lu Lu Lu Lu Lu Lu Lu Lu Lu Lu Lu Lu Lu Lu Lu Lu Lu Lu Lu Lu Lu Lu Lu Lu Lu Lu Lu Lu Lu Lu Lu Lu Lu Lu Lu Lu Si Ni Si Si Ni Si Si Ni Si Si Ni Si Si Ni Si Si Ni Si Si Ni Si Si Ni Si Si Ni Si Si Ni Si Si Ni Si Si Ni Si Si Ni Si Si Ni Si Si Ni Si Si Ni Si Si Ni Si Si Ni Si Si Ni Si Si Ni Si Si Ni Si Si Ni Si Si Ni Si Si Ni Si Si Ni Si Si Ni Si Si Ni Si Si Ni Si", "substrate_atoms": 40, "positions_from_the_learned_potential_A": [[-8.74, 7.41, 7.6], [-8.75, 10.78, 8.04], [-7.0, 8.84, 10.07], [-8.75, 5.96, 10.54], [-8.75, 10.25, 12.69], [-7.0, 7.37, 13.13], [-8.78, 5.34, 15.32], [-8.89, 8.75, 15.71], [-6.96, 6.66, 17.68], [-7.13, 9.72, 18.35], [-5.25, 7.41, 7.6], [-7.0, 4.53, 8.04], [-3.5, 8.84, 10.07], [-5.25, 5.96, 10.54], [-7.0, 4.01, 12.69], [-3.5, 7.37, 13.13], [-5.22, 5.34, 15.13], [-5.36, 8.7, 15.51], [-3.78, 6.8, 17.71], [-5.64, 3.75, 17.93], [0.0, 1.16, 7.6], [0.0, 4.53, 8.04], [-10.5, 8.84, 10.07], [-10.5, 12.21, 10.54], [0.0, 4.01, 12.69], [-10.5, 7.37, 13.13], [-10.49, 11.82, 15.45], [0.02, 2.65, 15.69], [-10.11, 6.75, 18.25], [-10.75, 10.26, 18.43], [-1.75, 7.41, 7.6], [-3.5, 4.53, 8.04], [-1.75, 2.6, 10.07], [-1.75, 5.96, 10.54], [-3.5, 4.01, 12.69], [-1.75, 1.13, 13.13], [-1.69, 5.46, 15.23], [-3.4, 2.51, 15.77], [-1.3, 1.21, 18.38], [-1.98, 4.55, 18.37], [-1.04, 1.43, 30.8], [0.09, 5.58, 30.04], [-1.52, 7.06, 29.32], [0.11, 5.59, 27.75], [-1.5, 7.06, 26.96], [-1.12, 1.4, 26.2], [-1.51, 7.06, 24.65], [-1.12, 1.39, 23.89], [-0.0, 5.54, 23.1], [-1.13, 1.36, 21.59], [-0.07, 5.55, 20.78], [-1.77, 7.07, 19.91], [-2.04, 5.0, 30.8], [-2.66, 2.91, 30.04], [-4.27, 4.38, 29.32], [-2.64, 2.91, 27.75], [-4.25, 4.39, 26.96], [-2.12, 4.97, 26.2], [-4.26, 4.4, 24.65], [-2.13, 4.96, 23.89], [-2.74, 2.87, 23.12], [-2.15, 4.98, 21.56], [-2.72, 2.84, 20.83], [-4.28, 4.44, 20.12], [-5.79, 5.89, 30.8], [-6.4, 3.8, 30.04], [-8.02, 5.27, 29.32], [-6.39, 3.8, 27.75], [-8.0, 5.28, 26.96], [-5.86, 5.86, 26.2], [-7.99, 5.28, 24.65], [-5.87, 5.88, 23.88], [-6.47, 3.79, 23.1], [-5.85, 5.91, 21.55], [-6.46, 3.81, 20.79], [-8.02, 5.38, 20.05], [-3.04, 8.57, 30.8], [-3.66, 6.47, 30.04], [-5.27, 7.95, 29.32], [-3.64, 6.48, 27.75], [-5.25, 7.96, 26.96], [-3.12, 8.54, 26.2], [-5.26, 7.97, 24.65], [-3.12, 8.55, 23.9], [-3.73, 6.47, 23.14], [-3.11, 8.58, 21.56], [-3.75, 6.51, 20.87], [-5.28, 7.97, 19.88], [-9.54, 6.78, 30.8], [-8.4, 10.94, 30.04], [-11.77, 6.17, 29.32], [-8.39, 10.94, 27.75], [-11.75, 6.17, 26.96], [-9.61, 6.75, 26.2], [-11.74, 6.16, 24.65], [-9.6, 6.75, 23.88], [-8.47, 10.91, 23.09], [-9.55, 6.76, 21.56], [-8.45, 10.93, 20.77], [-11.91, 6.11, 20.2], [-6.79, 9.46, 30.8], [-7.4, 7.37, 30.04], [-9.02, 8.84, 29.32], [-7.39, 7.37, 27.75], [-9.0, 8.85, 26.96], [-6.86, 9.43, 26.2], [-8.99, 8.85, 24.64], [-6.86, 9.45, 23.88], [-7.46, 7.36, 23.09], [-6.82, 9.49, 21.54], [-7.4, 7.43, 20.77], [-9.09, 8.78, 20.07], [-10.54, 10.35, 30.8], [-11.15, 8.26, 30.04], [-0.52, 3.49, 29.32], [-11.14, 8.26, 27.75], [-0.5, 3.49, 26.96], [-10.61, 10.32, 26.2], [-0.51, 3.49, 24.65], [-10.62, 10.32, 23.87], [-11.23, 8.21, 23.12], [-10.62, 10.32, 21.56], [-11.18, 8.19, 20.83], [-0.56, 3.36, 20.23]], "relaxed_positions_A": [[-8.74, 7.41, 7.6], [-8.75, 10.78, 8.04], [-7.0, 8.84, 10.07], [-8.75, 5.96, 10.54], [-8.75, 10.25, 12.69], [-7.0, 7.37, 13.13], [-8.78, 5.38, 15.4], [-8.86, 8.78, 15.78], [-7.0, 6.74, 17.83], [-7.07, 9.77, 18.46], [-5.25, 7.41, 7.6], [-7.0, 4.53, 8.04], [-3.5, 8.84, 10.07], [-5.25, 5.96, 10.54], [-7.0, 4.01, 12.69], [-3.5, 7.37, 13.13], [-5.21, 5.45, 15.23], [-5.33, 8.73, 15.59], [-3.79, 6.89, 17.89], [-5.6, 3.89, 18.0], [0.0, 1.16, 7.6], [0.0, 4.53, 8.04], [-10.5, 8.84, 10.07], [-10.5, 12.21, 10.54], [0.0, 4.01, 12.69], [-10.5, 7.37, 13.13], [-10.51, 11.85, 15.46], [0.01, 2.69, 15.71], [-10.18, 6.8, 18.25], [-10.74, 10.28, 18.5], [-1.75, 7.41, 7.6], [-3.5, 4.53, 8.04], [-1.75, 2.6, 10.07], [-1.75, 5.96, 10.54], [-3.5, 4.01, 12.69], [-1.75, 1.13, 13.13], [-1.73, 5.51, 15.32], [-3.48, 2.55, 15.75], [-1.4, 1.19, 18.33], [-2.02, 4.57, 18.48], [-0.97, 1.48, 30.93], [0.16, 5.63, 30.17], [-1.46, 7.1, 29.44], [0.18, 5.63, 27.88], [-1.43, 7.11, 27.08], [-1.05, 1.45, 26.33], [-1.48, 7.1, 24.77], [-1.09, 1.41, 24.0], [0.02, 5.56, 23.21], [-1.13, 1.37, 21.7], [-0.04, 5.54, 20.89], [-1.73, 7.05, 20.07], [-1.97, 5.05, 30.93], [-2.59, 2.95, 30.17], [-4.21, 4.43, 29.44], [-2.57, 2.96, 27.88], [-4.18, 4.43, 27.08], [-2.05, 5.02, 26.33], [-4.23, 4.44, 24.78], [-2.1, 5.0, 24.0], [-2.71, 2.9, 23.22], [-2.14, 5.0, 21.68], [-2.7, 2.86, 20.93], [-4.27, 4.47, 20.23], [-5.72, 5.94, 30.93], [-6.34, 3.84, 30.17], [-7.96, 5.32, 29.44], [-6.32, 3.85, 27.88], [-7.93, 5.33, 27.08], [-5.8, 5.91, 26.33], [-7.96, 5.32, 24.78], [-5.85, 5.91, 24.0], [-6.45, 3.83, 23.19], [-5.86, 5.95, 21.65], [-6.47, 3.85, 20.89], [-8.05, 5.42, 20.15], [-2.97, 8.62, 30.93], [-3.59, 6.52, 30.17], [-5.21, 8.0, 29.44], [-3.57, 6.53, 27.88], [-5.18, 8.0, 27.08], [-3.05, 8.58, 26.33], [-5.22, 8.01, 24.77], [-3.09, 8.6, 24.01], [-3.71, 6.51, 23.25], [-3.11, 8.61, 21.66], [-3.74, 6.54, 20.99], [-5.31, 7.99, 20.03], [-9.47, 6.83, 30.93], [-8.34, 10.98, 30.17], [-11.71, 6.21, 29.44], [-8.32, 10.99, 27.88], [-11.68, 6.22, 27.08], [-9.55, 6.8, 26.33], [-11.71, 6.2, 24.78], [-9.57, 6.78, 24.0], [-8.45, 10.94, 23.19], [-9.56, 6.78, 21.68], [-8.48, 10.94, 20.86], [-11.93, 6.14, 20.24], [-6.72, 9.51, 30.93], [-7.34, 7.41, 30.17], [-8.96, 8.89, 29.44], [-7.32, 7.42, 27.88], [-8.93, 8.89, 27.08], [-6.8, 9.48, 26.33], [-8.97, 8.89, 24.77], [-6.84, 9.49, 23.99], [-7.43, 7.4, 23.21], [-6.82, 9.52, 21.65], [-7.43, 7.45, 20.9], [-9.09, 8.79, 20.13], [-10.47, 10.4, 30.93], [-11.09, 8.31, 30.17], [-0.46, 3.54, 29.44], [-11.07, 8.31, 27.88], [-0.43, 3.54, 27.08], [-10.55, 10.37, 26.33], [-0.48, 3.52, 24.77], [-10.6, 10.35, 23.99], [-11.2, 8.24, 23.23], [-10.61, 10.33, 21.68], [-11.18, 8.2, 20.93], [-0.55, 3.34, 20.27]], "largest_force_eV_per_A": 0.043}, "run_times": ["structure search with the learned potential PET-MAD and D3 (124 atoms): 258 s on 16 vCPUs (AMD EPYC).", "r²SCAN+rVV10 relaxation of a slab in our DFT code, 2 runs (40 to 124 atoms): 219 to 3,204 s each on 16 vCPUs (AMD EPYC, Intel Xeon).", "r²SCAN+rVV10 single point of a slab in our DFT code, 2 runs (40 to 124 atoms): 371 to 6,254 s each on 16 vCPUs (Intel Xeon).", "r²SCAN+rVV10 relaxation of a slab in our DFT code (84 atoms): 94 s on 16 vCPUs (AMD EPYC).", "r²SCAN+rVV10 single point of a slab in our DFT code (84 atoms): 109 s on 16 vCPUs (AMD EPYC)."]}